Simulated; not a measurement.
{"formula": "NaZnUN3", "space_group": "P2_1/m", "property": "refractive index and optical absorption", "method": {"name": "r²SCAN by independent particles, moved to HSE06's gap, without excitons, local fields, phonons or spin–orbit coupling", "program": "dft", "known_error": "In our tests on 54 crystals with direct gaps over 1.2 eV, it missed the refractive index measured below the gap by 3% on average, while Abbe numbers were about a quarter too high, and absorption near the edge was often only half the measured."}, "notes": ["The onsets share the error of HSE06's gap. In our three tests on gaps that end in an empty f level, HSE06 without spin–orbit coupling lay 0 to 1.1 eV above the measured optical gap.", "Coordinates of k are in the reciprocal axes of the conventional cell.", "The remaining notes are on the crystal's structure and ground state.", "One of its competing phases is an azide, and r²SCAN makes azides too stable beside N₂. So an azide can seem stable though the real one would release energy by giving off N₂.", "In our tests against measurement, r²SCAN bound U₂N₃ too strongly, by 0.12 to 0.15 eV per atom, though it had UN's formation energy right.", "The gap in r²SCAN is typically 20 to 30% too narrow, by our tests.", "With spin–orbit coupling a gap in r²SCAN is usually too narrow, so it needn't be nearer the real one than the gap without."], "caution": "Some of these results are doubtful; see the notes after them.", "values": {"refractive_index_at_long_wavelengths": 2.58, "electronic_permittivity": 6.66, "refractive_index_at_589_nm": 2.81, "refractive_index_at_589_nm_by_polarisation": {"at 29° from a": 2.33, "at 40° from c": 3.01, "along b": 3.04}, "birefringence_at_long_wavelengths": 0.541, "birefringence_at_589_nm": 0.71, "abbe_number": null, "onset_of_direct_absorption_at_1_per_μm_eV": 2.61, "onset_above_band_gap_eV": 0.34, "onset_of_direct_absorption_at_10_per_μm_eV": 3.06, "direct_absorption_at_589_nm_per_μm": 0, "efficiency_of_an_ideal_solar_cell_0.5_μm_thick_by_direct_absorption_percent": 9.4}, "structure": {"cell": {"a": 5.914, "b": 3.532, "c": 8.237, "beta": 100.84}, "sites": [["Na", "2e", 0.1178, 0.25, 0.1816], ["Zn", "2e", 0.8199, 0.25, 0.4635], ["U", "2e", 0.3814, 0.25, 0.8198], ["N", "2e", 0.0567, 0.25, 0.6633], ["N", "2e", 0.5256, 0.25, 0.3057], ["N", "2e", 0.6881, 0.25, 0.0203]], "relaxed_in": "r²SCAN", "starting_structure": "a calculated one from the Alexandria database"}, "ground_state": {"method": "r²SCAN", "program": "dft", "energy_above_hull_meV_per_atom": 40, "magnetic_order": "none"}, "notes_on_the_results": {"notes": ["Every transition is moved up by 1.17 eV, which makes the least direct gap 2.35 eV, as in HSE06. The band gap in HSE06 is 2.28 eV, and without phonons nothing is absorbed between the two.", "The transition across r²SCAN's least direct gap, at a point near k = (0.18, 0, −0.2), is forbidden or nearly so: its Kane energy 2|p|²/m is under 0.01 eV. No transition at that point up to 3.0 eV higher has a mean Kane energy of 1 eV.", "Some polarisation reaches 1 per μm at 2.59 eV, and at 2.80 eV all of them do, a spread of 0.20 eV. The first polarisation lies at 33° from c and the last at 15° from a, 82° apart.", "Up to 9 eV, the mean ε₂, smoothed by 0.1 eV, has peaks of 7.0 at 3.7 eV, 6.2 at 6.2 eV, 6.6 at 7.3 eV and 6.2 at 8.0 eV.", "The mean index rises by 0.3092 from 656 to 486 nm, for an Abbe number of 5.9, which doesn't count, since the crystal absorbs at or near those wavelengths.", "Sunlight (AM1.5G) offers 9.3 mA/cm² above the band gap of 2.28 eV, of which a film 500 nm thick on a mirror, with no reflection at its front, absorbs 5.2 by direct transitions. With only the radiative loss of a perfect absorber with that gap, a film's efficiency would be 9.4%.", "With an empty 5f shell, the real absorption can begin far under HSE06's gap. UO₃'s begins about 1 eV under it (Wei et al., Chem. Sci. 16, 6744, 2025), and uranyl salts absorb from 2.5 eV (Skrodzki et al., Sci. Rep. 8, 11629, 2018), though our HSE06 gives UO₂F₂ a gap of 5.0 eV. If p, d or f levels of uranium form a band edge, spin–orbit coupling mixes them, which can brighten a weak or forbidden transition, though not one that parity forbids, and can shrink the spread between polarisations. r²SCAN misplaces the f levels of uranium, so the transitions from or to them are unreliable.", "Spin–orbit coupling, which is left out, narrows the least direct gap by 0.14 eV, and may move the onsets by as much."]}, "run_times": {"this_property": ["HSE06 single point with band energies (12 atoms, 96 k-points, bands at 6 k-points): 2.4 min on 16 vCPUs (Intel Xeon).", "r²SCAN single point with independent-particle optics (12 atoms, 96 k-points, 48-point k-mesh for the optics, 111 bands, k·p interpolation between the k-points): 98 s on 4 vCPUs (Intel Xeon).", "r²SCAN single point with independent-particle optics (12 atoms, 96 k-points, 1 k-point for the optics, 40 empty bands): 32 s on 4 vCPUs (Intel Xeon).", "Together these used 48 vCPU-minutes."]}}